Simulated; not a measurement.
{"formula": "HoZrSb", "space_group": "I4/mmm", "property": "magnetic ground state among collinear orders", "method": {"name": "r²SCAN+rVV10", "program": "our DFT code", "known_error": "On metals with no moment on V to Ni or in an f shell in our tests, it told rightly whether a magnet has a net moment or is an antiferromagnet in 4 of 7, gave moments to 7 of 18 that have no magnetic order, and made weak magnets' moments several times too large. Its competing phases and elements may have used one too. Put on one zero, their energies agreed within 0.13 meV per atom in nine of ten, but about one magnetic run in fifty ended in another state."}, "notes": ["The moments are spins alone, and a site's is that within a sphere whose radius is about 0.4 of its atom's shortest bond.", "The values with spin–orbit coupling rest on a further run, with no atom moved and the spins started along c. All the others leave it out. That run, and the one without it on the same k-points, are VASP's in r²SCAN, since our DFT code can't add it with our PAW files that hold 4f electrons in the core. VASP's hold them there too.", "Ho is calculated as trivalent, with its 4f electrons held in the core, so their moment and levels are left out. Its PAW file is pslibrary's, regenerated with an added f projector that was set by agreement with VASP.", "The ground state's values with spin–orbit coupling are our DFT code's without it, plus the changes that VASP finds in r²SCAN, since our DFT code can't add it with our PAW files that hold 4f electrons in the core."], "caution": "Some of these results are doubtful; see the notes after them.", "structure": {"cell": {"a": 4.24, "c": 16.494}, "sites": [["Ho", "4e", 0, 0, 0.1766], ["Zr", "4c", 0, 0.5, 0], ["Sb", "4e", 0, 0, 0.366]], "relaxed_in": "r²SCAN+rVV10", "starting_structure": "a calculated one from the Materials Project"}, "values": {"magnetic_order_without_4f_moments": "ferromagnetic", "kind_of_order_is_decided_in_this_method": false, "net_moment_without_4f_moments_μB_per_formula_unit": 0.18, "magnetisation_without_4f_moments_T": 0.029, "site_moments_without_4f_moments_μB": {"Ho": 0.04, "Zr": 0.04}, "spin_polarisation_at_fermi_level_percent_without_4f_moments": -8, "with_spin_orbit": {"net_spin_moment_without_4f_moments_μB_per_formula_unit": 0.09}, "without_it_on_the_same_k_points": {"net_spin_moment_without_4f_moments_μB_per_formula_unit": 0.05}, "list_of_orders": [{"order": "spins opposed in all of the other Zr–Zr pairs at 4.24 Å", "energy_meV_per_magnetic_atom": -0.2}, {"order": "parallel spins", "energy_meV_per_magnetic_atom": 0}]}, "measured": ["The measured magnetic order is ferromagnetic, canted, with an antiferromagnetic component along a, at 2 K, by neutron diffraction (Morozkin et al., Journal of Alloys and Compounds, 2004). The calculation holds the 4f electrons of Ho in the core, and so leaves out their moments.", "The measured ordered moment of its Ho atoms is 5.11 μB, at 2 K, by neutron diffraction (Morozkin et al., Journal of Alloys and Compounds, 2004). The calculation holds the 4f electrons of Ho in the core, and so leaves out their moments.", "A real order can be non-collinear, or repeat over a longer distance than any of the few arrangements that are calculated.", "An ordered moment that is measured by neutrons includes the orbital part, and in an antiferromagnet is lowered by zero-point fluctuations of the spins, while a calculated one is the spin within a sphere."], "ground_state": {"method": "r²SCAN+rVV10", "program": "our DFT code", "energy_above_hull_meV_per_atom": 0}, "notes_on_the_results": {"notes": ["By their coarse meshes of k-points, the list's energies can be several meV off.", "The polarisation is averaged over about 0.1 eV, and is negative since it favours the minority spin.", "The magnetic order is undecided, since the lowest states are too close to rank with confidence. The values are for one of them. DFT often gives a metal weak moments, outside its 4f shells, that the real one lacks, so this one's may not be real.", "No state is clearly lower than this one, of those found from eight collinear starts. The list's distances and energies, per Ho or Zr atom, are from rougher runs with fewer k-points, on the structure relaxed from parallel spins. With the full k-points, and relaxed only where that promised a gain, the best other state lies 0.2 meV per Ho or Zr atom lower. That is so slight that parallel spins are shown by convention.", "Its states at the Fermi level have no value with spin–orbit coupling, since the ground state and the further runs with it and without it don't all have the same net moment, which may or may not be the coupling's doing."]}}